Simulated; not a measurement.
{"formula": "Ba3Bi2MgO9", "space_group": "P-3m1", "property": "orbital make-up of the electronic states", "method": {"name": "r²SCAN, with Löwdin's projections of the states", "program": "our DFT code", "known_error": "In our tests on 61 crystals, our DFT code and VASP agreed within 0.05 eV on a centre and 1 point on a share nine times in ten, but another choice of orbitals often changes a share by 10 to 60% of itself, and typically moves a centre by 0.1 eV, or by 0.3 for an early metal's d and 0.7 for a metal's p."}, "notes": ["Our DFT code projects the states on free atoms' orbitals, made orthogonal by Löwdin's method, and our own script averages over energy, so counts and shares are approximate.", "A shell's centre is the mean energy of the middle 80% of its filled states, over all its element's atoms, and its marks are the means around their 10% and 90% points. Its count includes its share of the bonds, so a formally empty shell has one too.", "What a shell has below the lowest energy that is counted, as in the 2s bands of N, O and F, is left out, so its count can be short.", "Energies are from the Fermi level, and states are counted down to −12 eV, or −17 for Ba 5p and Bi 6s. A shell may have gaps between its marks, so its centre is a mean and needn't be a level. Weight in a distant band can pull a mark far out, and the centre too.", "Densities of states are of both spins, and are converged to about 5%, except beside narrow peaks and in dips. Those at the Fermi level are averaged over about 0.1 eV, so beside a steep edge they take in its tail.", "The rest of the states lies in shells that aren't named, such as most elements' outer s, or in no orbital, as between the atoms. Most metals' empty p shells aren't projected on, so their neighbours' counts and shares take in part of that weight.", "The empty d shell of Ba is projected on for the shares, and not for the counts.", "The d shell of Ba is wide enough to take in part of the neighbours' states, so its weight at the Fermi level can be too high.", "These states are calculated without spin–orbit coupling, which would split Ba 5p and Bi 6p."], "caution": "Some of these results are doubtful; see the notes after them.", "values": {"filled_shells": {"Ba 5p": {"electrons_per_atom": 5.9, "centre_eV": -10.44, "lower_mark_eV": -10.7, "upper_mark_eV": -9.8}, "Bi 6s": {"electrons_per_atom": 0.9, "centre_eV": -8.65, "lower_mark_eV": -9.9, "upper_mark_eV": -7.0}, "Bi 6p": {"electrons_per_atom": 1.1, "centre_eV": -3.89, "lower_mark_eV": -6.3, "upper_mark_eV": -2.0}, "O 2p": {"electrons_per_atom": 5.2, "centre_eV": -1.6, "lower_mark_eV": -4.5, "upper_mark_eV": -0.4}}, "states_at_the_fermi_level_per_eV_per_atom": 0.019, "mean_states_per_eV_per_atom_in_ranges_from_the_fermi_level": {"−1.5 to 0 eV": 1.19, "−0.3 to 0 eV": 0.71, "0 to 0.3 eV": 0.004, "0 to 1.5 eV": 0.021}, "shares_at_the_fermi_level_percent": {"O 2p": 97, "Ba 5d": 1, "the rest": 1}, "states_at_the_fermi_level_per_eV_per_atom_of_its_element": {"Ba 5d": 0.001, "Bi 6s": 0.0, "Bi 6p": 0.0, "O 2p": 0.031}}, "structure": {"cell": {"a": 5.932, "c": 7.28}, "sites": [["Ba", "1a", 0, 0, 0], ["Ba", "2d", "1/3", "2/3", 0.3409], ["Bi", "2d", "1/3", "2/3", 0.8212], ["Mg", "1b", 0, 0, 0.5], ["O", "3e", 0.5, 0, 0], ["O", "6i", 0.1659, 0.8341, 0.6682]], "relaxed_in": "r²SCAN", "starting_structure": "a calculated one from the Alexandria database"}, "ground_state": {"method": "r²SCAN", "program": "our DFT code", "energy_above_hull_meV_per_atom": 0, "magnetic_order": "none"}, "notes_on_the_results": {"notes": ["Averaged over about 0.1 eV, the curve that gives the ranges' means has 0.193 at its own Fermi level, so the figures at the Fermi level depend much on how the states are smeared and sampled.", "Within 1.5 eV of the Fermi level the density of states, per eV and atom and averaged over about 0.1 eV, is highest (1.57) at −1.45 eV. It stays above half of that from −1.93 to −0.18 eV, which reaches beyond those 1.5 eV. Within 1.5 eV of the Fermi level it is lowest (0.005) at +0.20 eV.", "The remaining notes are on the crystal's structure and ground state.", "The ground state's bands, in r²SCAN, touch or overlap only slightly, and that functional can close a real gap."]}, "run_times": {"this_property": ["Our DFT code, r²SCAN single point with density of states, 2 runs (15 atoms, 245 k-points, 1,521-point k-mesh for the density of states): 22 to 30 s each on 16 vCPUs (AMD EPYC).", "Of these, the runs added for the analysis of the shells (methods run: r²SCAN) used 8.0 vCPU-minutes.", "Of these, the runs added for the analysis of the Fermi level (methods run: r²SCAN) used 5.9 vCPU-minutes.", "A calculation may also rest on runs that weren't added for it."]}}